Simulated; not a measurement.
{"formula": "MgV3O7", "space_group": "Pnma", "property": "dielectric response", "method": {"name": "r²SCAN+U (U = 1 eV on V) finite displacements for the vibrations and the Born charges, by forces and Berry phases, and HSE06 perturbation theory for the electronic permittivity, at 0 K, in its magnetic order and averaged over that order's domains", "program": "dft", "known_error": "In our tests of this method on magnetic insulators in which HSE06 gave a value, most of them with a U, the electronic permittivity was typically 5% from the measured one (12 crystals, whose mean errors reached 10%), and the static one typically 7% (15, many measured at room temperature, whose mean errors reached 21%)."}, "notes": ["Perturbation theory here doesn't take r²SCAN with spin, so the electronic permittivity is HSE06's, on the same structure.", "The indices and the reflectance, at normal incidence, hold well below the gap and above the vibrations, and the polarisability is by Clausius and Mossotti's relation. A single permittivity is a mean over directions, and the single index and the reflectance follow from the mean electronic permittivity. The principal indices are listed lowest first, and the birefringence is their spread.", "Tensors have x along a and y in the plane of a and b, and a Born tensor is that of the atom at its site's listed position, with a row for each direction of the field. An element's sites are numbered in the structure's order.", "The listed frequencies are harmonic, at Γ and transverse, with each degenerate set given once. Stability away from Γ wasn't calculated.", "The remaining notes are on the crystal's structure and ground state.", "r²SCAN+U can choose the wrong magnetic order, or give one to a crystal that really has none.", "A U can give moments to a compound with one d electron that really has none, as it does the metal SrVO₃, and VO₂, whose ions really pair."], "caution": "The crystal's structure or ground state is in some doubt; see the notes after the results.", "structure": {"cell": {"a": 9.985, "b": 10.062, "c": 5.241}, "sites": [["Mg", "4c", 0.0822, 0.25, 0.1583], ["V", "4c", 0.2869, 0.25, 0.7026], ["V", "8d", 0.1813, 0.5265, 0.7124], ["O", "4c", 0.4492, 0.25, 0.68], ["O", "8d", 0.0329, 0.5923, 0.7267], ["O", "8d", 0.2144, 0.121, 0.9522], ["O", "8d", 0.2158, 0.1188, 0.4698]], "relaxed_in": "r²SCAN+U (U = 1 eV on V)", "starting_structure": "a calculated one from the Alexandria database"}, "values": {"static_permittivity": 9.75, "electronic_permittivity": 3.65, "ionic_permittivity": 6.1, "refractive_index": 1.91, "principal_refractive_indices": [1.875, 1.917, 1.939], "birefringence": 0.064, "reflectance_below_the_gap": 0.098, "electronic_polarisability_Å3_per_formula_unit": 14.7, "static_permittivity_tensor": [[9.88, 0, 0], [0, 8.58, 0], [0, 0, 10.8]], "electronic_permittivity_tensor": [[3.52, 0, 0], [0, 3.76, 0], [0, 0, 3.67]], "born_charges_e": [{"site": "Mg", "mean": 2.62, "tensor": [[3.01, 0, 0.02], [0, 2.61, 0], [0, 0, 2.22]]}, {"site": "V1", "mean": 3.38, "tensor": [[2.72, 0, -0.06], [0, 4.24, 0], [-0.15, 0, 3.16]]}, {"site": "V2", "mean": 3.28, "tensor": [[2.99, -0.19, -0.03], [-0.51, 3.2, 0.12], [-0.12, 0.13, 3.63]]}, {"site": "O1", "mean": -1.38, "tensor": [[-2.41, 0, 0.26], [0, -0.85, 0], [0.23, 0, -0.88]]}, {"site": "O2", "mean": -1.52, "tensor": [[-2.39, 0.61, 0.09], [0.97, -1.32, -0.13], [0.12, -0.13, -0.85]]}, {"site": "O3", "mean": -2.01, "tensor": [[-1.15, 0.09, -0.11], [-0.09, -2.39, 0.43], [-0.29, 0.43, -2.5]]}, {"site": "O4", "mean": -2.05, "tensor": [[-1.12, -0.07, 0.14], [-0.2, -2.5, -0.52], [0.36, -0.39, -2.54]]}], "infrared_active_frequencies_cm-1": [90, 116, 123, 153, 155, 167, 170, 181, 192, 202, 213, 228, 236, 248, 272, 279, 296, 299, 315, 337, 341, 345, 359, 366, 398, 417, 426, 440, 455, 463, 497, 503, 519, 523, 540, 554, 557, 591, 612, 662, 664, 699, 719, 950, 954, 963, 1003, 1070], "permittivity_that_each_adds": [0.07, 1.07, 0.91, 0.02, 0.09, 0.1, 0.04, 0.08, 0.0, 0.05, 0.22, 0.11, 0.22, 0.0, 0.03, 0.07, 0.23, 0.02, 0.0, 0.01, 0.19, 0.02, 0.03, 0.02, 0.2, 0.02, 0.01, 0.0, 0.0, 0.01, 0.13, 0.25, 0.06, 0.07, 0.54, 0.04, 0.84, 0.0, 0.01, 0.0, 0.06, 0.01, 0.01, 0.02, 0.0, 0.05, 0.16, 0.0], "other_optical_frequencies_cm-1": [58, 69, 80, 92, 94, 109, 118, 122, 123, 132, 136, 158, 169, 170, 172, 177, 189, 200, 205, 207, 218, 226, 233, 240, 241, 244, 247, 247, 273, 299, 299, 303, 308, 322, 322, 326, 328, 331, 335, 350, 353, 360, 369, 377, 377, 382, 412, 420, 421, 433, 439, 442, 449, 450, 455, 495, 506, 512, 519, 520, 527, 537, 543, 549, 555, 558, 587, 613, 658, 660, 667, 694, 710, 720, 939, 964, 982, 986, 1008, 1016, 1032], "highest_polar_longitudinal_frequency_cm-1": 1081}, "ground_state": {"method": "r²SCAN+U", "program": "dft", "energy_above_hull_meV_per_atom": 30, "magnetic_order": "antiferromagnetic", "kind_of_order_is_decided_in_this_method": false}, "notes_on_the_results": {"notes": ["Of the 6.10 that the ions add to the mean permittivity, 1.07 comes from the vibration at 116 cm⁻¹ (kinetic energy 88% Mg and 10% O), 0.91 from that at 123 cm⁻¹ (58% Mg, 25% V and 17% O) and 0.84 from that at 557 cm⁻¹ (74% O and 26% V). The polar vibrations' mean frequency, weighted by what each adds and taken over inverse squares, is 183 cm⁻¹.", "The lowest optical vibration's kinetic energy is 59% V and 41% O, and the highest one's 76% O and 24% V.", "The structure's symmetry forbids piezoelectricity.", "For comparison, the crystal was relaxed again and calculated wholly in PBEsol, with a U of 2.4 eV on V. Its volume there is 0.1% smaller. Its gap on the k-mesh is then 2.20 eV. That gives a mean electronic permittivity of 4.18 and a static one of 10.1, with the lowest vibration at 57 cm⁻¹. That relaxation, and any run in PBEsol with phonons or Berry phases, count in this record's times, but not in its values.", "The remaining notes are on the crystal's structure and ground state.", "The magnetic order is undecided, since the lowest states are too close to rank with confidence."]}, "run_times": {"this_property": ["r²SCAN+U finite-difference Γ-point phonons with their ground state (44 atoms, 45 k-points, spin-polarised): 70 min on 16 vCPUs (AMD EPYC).", "r²SCAN+U single point with Berry-phase polarisation, 67 runs (44 atoms, 54 k-points, spin-polarised): 43 s to 3.5 min each on 16 vCPUs, summing to 1.7 h.", "HSE06 single point (44 atoms, 8 k-points, spin-polarised): 12 min on 16 vCPUs (Intel Xeon).", "HSE06 DFPT permittivity and Born charges with their ground state (44 atoms, 8 k-points, further k-points of its own for the field's response, spin-polarised): 16 min on 32 vCPUs (Intel Xeon).", "PBEsol+U single point, 3 runs (44 atoms, spin-polarised): from 74 s (24 k-points) to 6.0 min (72 k-points) on 4 vCPUs (Intel Xeon), summing to 8.5 min.", "PBEsol+U search for the lowest filling of the orbitals (44 atoms, 4 k-points, spin-polarised, light settings): 52 s on 4 vCPUs (Intel Xeon Platinum 8259CL).", "PBEsol+U relaxation (44 atoms, 24 k-points, spin-polarised, 5 steps): 47 s on 16 vCPUs (AMD EPYC).", "PBEsol+U single point with band energies, 2 runs (44 atoms, 72 k-points, spin-polarised): 2.0 min (bands at 73 k-points) and 2.2 min (bands at 69 k-points) on 16 vCPUs.", "PBEsol+U single point with band energies (44 atoms, 72 k-points, bands at 15 k-points, spin-polarised): 5.0 min on 4 vCPUs (Intel Xeon 6975P-C).", "PBEsol+U DFPT Γ-point phonons, permittivity and Born charges with their ground state (44 atoms, 45 k-points, further k-points of its own for the field's response, spin-polarised): 37 min on 16 vCPUs (Intel Xeon).", "Together these used 70 vCPU-hours."]}}